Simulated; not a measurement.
{"formula": "CsBiP2S6", "space_group": "P2_1", "property": "Bader charges", "method": {"name": "r²SCAN+rVV10, with Bader's analysis of the density", "program": "our DFT code", "known_error": "In our tests on over 100 crystals, our DFT code's and VASP's mean charges of an element differed by 0.01 e in the median, and by about 0.3 e at most, in perchlorates, where our DFT code's match a calculation with all the electrons."}, "notes": ["Sites are numbered by element in the order of the structure's list, and are given only where an element's atoms differ by 0.05 e or more.", "A Bader charge is not an oxidation state: in a salt it's usually smaller, and in an alloy it also counts how the atoms share the space.", "Our own script averages the atoms' charges, and gives any maximum of the density on a bond between two like atoms of a non-metal or metalloid to those atoms.", "The values leave out spin–orbit coupling.", "The remaining notes are on the crystal's structure and ground state.", "Without spin–orbit coupling, the gap in r²SCAN+rVV10 of a compound of Pb, Bi or Po can be far wider than the real one, as it is in PbTe and Bi₂Te₃.", "With spin–orbit coupling a gap in r²SCAN+rVV10 is usually too narrow, so it needn't be nearer the real one than the gap without."], "values": {"mean_charges_e": {"Cs": 0.83, "Bi": 1.44, "P": 1.36, "S": -0.83}, "charges_of_unlike_sites_e": {"P1": 1.27, "P2": 1.46, "S1": -0.81, "S2": -0.87, "S3": -0.74, "S4": -1.01, "S5": -0.81, "S6": -0.76}, "mean_basin_volumes_Å3": {"Cs": 36.7, "Bi": 22.5, "P": 11.0, "S": 30.1}}, "structure": {"cell": {"a": 6.805, "b": 7.374, "c": 10.517, "beta": 94.54}, "sites": [["Cs", "2a", 0.2311, 0, 0.0069], ["Bi", "2a", 0.2801, 0.7768, 0.4846], ["P", "2a", 0.1791, 0.3084, 0.336], ["P", "2a", 0.2709, 0.544, 0.219], ["S", "2a", 0.0622, 0.7315, 0.2519], ["S", "2a", 0.0814, 0.7165, 0.7379], ["S", "2a", 0.1569, 0.4239, 0.5133], ["S", "2a", 0.2816, 0.4758, 0.0384], ["S", "2a", 0.404, 0.1234, 0.3377], ["S", "2a", 0.472, 0.1275, 0.6823]], "relaxed_in": "r²SCAN+rVV10", "starting_structure": "a guess, made by putting other elements into another crystal's structure, and relaxing or resizing it with learned potentials"}, "ground_state": {"method": "r²SCAN+rVV10", "program": "our DFT code", "energy_above_hull_meV_per_atom": 0, "magnetic_order": "none"}, "run_times": {"this_property": ["Our DFT code, r²SCAN+rVV10 single point with Bader charges (20 atoms, 80 k-points): 36 s on 16 vCPUs (Intel Xeon)."]}}